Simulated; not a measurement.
{"formula": "InAlAs2", "space_group": "P-4m2", "property": "surface energy and band edges", "of": {"face": "(0 0 1)", "termination": "half a plane of In, with As at 1.59 Å beneath it as cut"}, "method": {"name": "r²SCAN+rVV10 on a slab, with HSE06 for the band edges that are marked so", "program": "dft", "known_error": "In our tests on ten faces, ionisation energies were on average 0.4 eV off in HSE06 and 0.8 in r²SCAN, and up to 1.1 and 1.7 too low (MgO), and seven faces' affinities 0.3 and 0.4 eV off on average, and up to 0.9 and 1.2; the surface energy is untested."}, "notes": ["The band edges are the crystal's own, and leave out the face's states in the gap.", "The cut leaves half of one plane on each side, and a face that ends in a whole plane can have very different values.", "The cut breaks 11.6 In–As (2.61 Å) bonds per nm², for the two new faces together.", "The slab is bare and stoichiometric. A learned potential (PET-OMat) chose its cut and starting positions, from which r²SCAN+rVV10 relaxed it, with its middle held. A reconstruction may have been missed.", "The remaining notes are on the crystal's structure and ground state.", "The gap in r²SCAN+rVV10 is typically 20 to 30% too narrow, by our tests."], "caution": "Some of these results are doubtful; see the notes after them.", "values": {"surface_energy_J_per_m2": 1.02, "ionisation_energy_eV": 4.85, "electron_affinity_eV": 3.61, "ionisation_energy_hse06_eV": 4.96, "electron_affinity_hse06_eV": 3.43, "gap_at_face_eV": 1.09, "empty_surface_states_below_conduction_bottom_eV": 0.14, "tensile_surface_stress_averaged_over_directions_N_per_m": 0.4, "outer_atoms_move_out_from_slab_middle_A": {"In": -1.18}}, "structure": {"cell": {"a": 4.144, "c": 5.875}, "sites": [["In", "1a", 0, 0, 0], ["Al", "1c", 0.5, 0.5, 0.5], ["As", "2g", 0, 0.5, 0.2714]], "relaxed_in": "r²SCAN+rVV10", "starting_structure": "a calculated one, made by putting other elements into a structure from the Materials Project or the Crystallography Open Database and relaxing it with the learned potential PET-OMat", "slab": {"atoms": 32, "thickness_A": 23.5, "surface_cell": {"a": 5.86, "b": 5.86, "gamma": 90.0}}}, "ground_state": {"method": "r²SCAN+rVV10", "program": "dft", "energy_above_hull_meV_per_atom": 12, "magnetic_order": "none"}, "notes_on_the_results": {"notes": ["Relaxing moves In atoms by up to 1.2 Å, so the values are of a face that has rearranged, and may no longer end as it was cut.", "The remaining notes are on the crystal's structure and ground state.", "Another structure of this formula, one from Alexandria in space group I-42d, lies 12 meV per atom below the crystal."]}, "run_times": {"this_property": ["The learned potential PET-OMat, first guess at the structure, which DFT may not use (4 atoms): 10 s on 4 vCPUs (AMD EPYC).", "The learned potential PET-OMat, screening and relaxations of candidate slabs, 3 runs (at most 128 atoms): from 27 s (1 face) to 2.7 min (12 faces) on 16 vCPUs, summing to 3.8 min.", "r²SCAN+rVV10 single point, 5 runs (cell with vacuum): from 12 s (28 atoms, 12 k-points) to 30 s (40 atoms, 12 k-points) on 16 vCPUs (AMD EPYC), summing to 95 s.", "r²SCAN+rVV10 single point, 8 runs: from 5 s (4 atoms, 144 k-points) to 50 s (24 atoms, 16 k-points, cell with vacuum) on 4 vCPUs, summing to 2.9 min.", "r²SCAN+rVV10 relaxation in a fixed cell, 4 runs (cell with vacuum): from 11 s (16 atoms, 12 k-points, 5 steps) to 33 s (40 atoms, 6 k-points, 6 steps) on 16 vCPUs (AMD EPYC), summing to 84 s.", "r²SCAN+rVV10 relaxation in a fixed cell, 2 runs (cell with vacuum, 5 steps): 33 s (24 atoms, 9 k-points) and 45 s (28 atoms, 6 k-points) on 4 vCPUs (Intel Xeon).", "r²SCAN+rVV10 single point with band energies, 3 runs (cell with vacuum): from 33 s (32 atoms, 16 k-points, bands at 17 k-points) to 66 s (40 atoms, 12 k-points, bands at 22 k-points) on 16 vCPUs (AMD EPYC), summing to 2.4 min.", "r²SCAN+rVV10 single point with band energies, 2 runs (4 atoms, bands at 1 k-point): 6 s (64 k-points) and 7 s (245 k-points) on 4 vCPUs (AMD EPYC).", "HSE06 single point with band energies (4 atoms, 245 k-points, bands at 4 k-points): 21 s on 16 vCPUs (AMD EPYC).", "HSE06 single point, 3 runs (cell with vacuum): from 92 s (16 atoms, 9 k-points) to 13 min (28 atoms, 6 k-points) on 16 vCPUs (AMD EPYC), summing to 18 min.", "Together these used 7.6 vCPU-hours.", "These runs were for 3 cuts of its faces together."]}}